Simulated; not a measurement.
{"formula": "LiBaAgGeS4", "space_group": "I-4", "property": "lattice thermal conductivity", "of": {"temperature_K": 600}, "method": {"name": "the phonons' Boltzmann equation with three-phonon, four-phonon and isotope scattering, and wave-like tunnelling between branches, on forces from r²SCAN", "program": "The DFT code, phono3py 4.13 and FourPhonon 1.3, with our own scripts for the force constants", "known_error": "In our tests near 300 K, some in PBEsol, crystals that were too anharmonic for this method or had imaginary modes came out at 0.3 to 4 times the measured value."}, "notes": ["The crystal is taken as perfectly ordered, and any mixing of its elements on one kind of site, as in a solid solution, would usually lower the conductivity, and greatly if their masses differ widely.", "Wavevectors q are in the reciprocal axes of the conventional cell.", "The remaining notes are on the crystal's structure and ground state.", "r²SCAN puts Cu's and Ag's filled d levels too high, so such a compound's gap is typically 0.6 to 1.1 eV too narrow, and can close."], "caution": "Some of these results are doubtful; see the notes after them.", "structure": {"cell": {"a": 6.73, "c": 8.157}, "sites": [["Li", "2a", 0, 0, 0], ["Ag", "2b", 0, 0, 0.5], ["Ba", "2c", 0, 0.5, 0.25], ["Ge", "2d", 0, 0.5, 0.75], ["S", "8g", 0.1832, 0.3025, 0.9068]], "relaxed_in": "r²SCAN", "starting_structure": "a calculated one from the Open Quantum Materials Database"}, "values": {"conductivity_W_per_m_K": null}, "ground_state": {"method": "r²SCAN", "program": "dft", "energy_above_hull_meV_per_atom": 0, "magnetic_order": "none"}, "notes_on_the_results": {"notes": ["The conductivity isn't settled, since at 600 K the calculated widths of its phonons are on average 12.6% of their frequencies, and we trust this perturbation theory only up to 8%. Without four-phonon scattering, whose calculated rates are unsure once they are so high, the mean width would be 7.9%. The fitted force constants give no imaginary phonon.", "The solution itself came to 0.62 W/(m K), as a mean over directions. That and the figures below may be far off, and count as no values. In our tests, crystals that were too anharmonic mostly came out at 0.4 to 0.9 times their measured conductivities, but CuI at 4 times. The force constants were fitted to the forces in 178 randomly displaced supercells, with Born charges found by perturbation theory with r²SCAN.", "By direction, the solution came to 0.63 W/(m K) in the plane of a and b, and 0.59 along c.", "The heat capacity is 1.75 MJ/(m³ K). In displacements as large as classical thermal motion's, the cubic forces are 27% of the harmonic ones. The strongest bonds set that figure, which says little of a loosely held atom. Over all the modes, most of which carry little heat, the phonons' widths are on average 12.6% of their frequencies, and would be 7.9% without four-phonon scattering. Four-phonon collisions make 26% of the scattering of those that carry the heat.", "Half of the heat is carried by phonons below 29 cm⁻¹, and nine tenths below 85, in a spectrum that reaches 419 and whose widest gap runs from 254 to 333. Half is carried by free paths of over 10 nm, in modes that hold 0.38% of the heat capacity. Half is carried by phonons that are faster than 2.1 km/s, and half by those that live longer than 4.9 ps. These medians follow whichever modes still carry the heat, so more scattering can raise them.", "By frequency, in steps of 20 cm⁻¹ from zero, the shares of the heat are 32, 32, 15, 8, 4, 2 and 1%, with 5% above 140. By branch, counted from the lowest at each wavevector, the first 6 carry 21, 35, 19, 7, 2 and 5%, and the other 18 together 9%.", "These are the 8 modes with the largest shares of the heat on this mesh of 1,458 wavevectors, each with its number of equivalent wavevectors, its frequency, speed and lifetime, and their joint share: branch 3 at q = (1/9, 0, 0), ×4, 24 cm⁻¹, 4.2 km/s, 10 ps, 5.5%; branch 2 at q = (0, 0, 1/9), ×2, 10 cm⁻¹, 2.2 km/s, 93 ps, 5.1%; branch 1 at q = (0, 0, 1/9), ×2, 10 cm⁻¹, 2.2 km/s, 93 ps, 5.1%; branch 1 at q = (1/9, 0, 0), ×4, 11 cm⁻¹, 2.1 km/s, 32 ps, 4.4%; branch 3 at q = (1/9, 0, 1/9), ×8, 29 cm⁻¹, 3.8 km/s, 6.1 ps, 4.1%; branch 2 at q = (1/9, 0, 0), ×4, 14 cm⁻¹, 2.4 km/s, 17 ps, 3.0%; branch 1 at q = (1/9, 0, 1/9), ×8, 14 cm⁻¹, 1.9 km/s, 15 ps, 2.6%; branch 3 at q = (0, 0, 1/9), ×2, 17 cm⁻¹, 3.5 km/s, 19 ps, 2.6%. The modes nearest Γ also stand for the longer waves that the mesh misses, so their shares, and those of the lowest frequencies, depend on the mesh. The four-phonon rates are sampled at random, so the lifetime and share of a mode that is scattered mostly that way can be far off.", "It would be 27% higher without four-phonon scattering, the same with one isotope of each element, and the same by relaxation times. Tunnelling between modes gives 34% of it, or 0.21 W/(m K), which is left out of the shares of the heat above. Our own correction for the longest sound waves, which phono3py's mesh samples poorly, gives 10% of the conductivity. In grains of 100 nm, whose walls scatter every phonon, it is 0.53 W/(m K), or 85% as much. That includes 0.21 W/(m K) of tunnelling, which was calculated again with the walls' scattering added to the modes' widths. Of the heat in those grains, tunnelling aside, half is carried below 36 cm⁻¹ and nine tenths below 100, and the lowest three branches carry 69%. With tunnelling, the conductivity within such a grain is 0.57 W/(m K) along a, 0.57 along b and 0.46 along c. Tunnelling isn't calculated again for the mean values without four-phonon scattering and with one isotope of each element, but is held at 0.21 W/(m K).", "By the fitted force constants, the lowest optical mode at Γ is 43 cm⁻¹, moving the atoms mostly along c, with 75% of its kinetic energy on Ag and 14% on Ba; and the lowest mode of the waves that double the cell, at q = (1/2, 1/2, 0), is 36 cm⁻¹, moving the atoms mostly along c, with 82% of its kinetic energy on Ag and 15% on Ba. Under 40 cm⁻¹ the fit can be off by tens of cm⁻¹, and can hide a weak instability. A mode can be low because its atoms are heavy, so these shares needn't show which atom is held most loosely.", "At 600 K its phonons are strongly damped. Heat then also shifts their frequencies, which is left out, and can change the value by a third or more.", "A separate calculation of its harmonic spectrum, by frozen waves, found no imaginary mode at its own wavevectors."]}, "run_times": {"this_property": ["Drawing of randomly displaced supercells: 1 s on 4 vCPUs (AMD EPYC).", "r²SCAN single point, 102 runs: from 6 s (40 atoms, 2×2×2 k-mesh) to 30 s (32 atoms, 12 k-points) on 16 vCPUs (Intel Xeon), summing to 20 min.", "r²SCAN single point, 80 runs: from 13 s (24 atoms, 12 k-points) to 27 s (32 atoms, 9 k-points) on 4 vCPUs (Intel Xeon), summing to 24 min.", "r²SCAN DFPT permittivity and Born charges with their ground state (8 atoms, 96 k-points, further k-points of its own for the field's response): 15 s on 16 vCPUs (Intel Xeon).", "phono3py and FourPhonon, phonon Boltzmann transport with three-phonon scattering and randomly sampled four-phonon processes, after a fit of force constants to given forces (8 atoms, 1,458 three-phonon q-points): 3.2 min on 16 vCPUs (Intel Xeon).", "Together these used 7.8 vCPU-hours."]}}